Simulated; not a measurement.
{"formula": "BaNb2O6", "space_group": "Pbam", "property": "point defect", "of": {"defect": "C on O's site", "site": ["O", "4h", 0.1955, 0.5397, 0.5]}, "method": {"name": "r²SCAN supercell at one k-point, searched from several starting structures in PBEsol, relaxed in VASP, given its energies by single points in our DFT code, corrected for its size, and set against HSE06's band edges", "program": "VASP 6.6.1 for the supercells' structures, with our DFT code for their energies, our DFT code for the band edges and the permittivity, and pydefect 0.10.1 for the correction", "known_error": "Twenty-four acceptors' levels were 0.26 eV from measured ones on average, and mostly too deep; formation energies were 0.5 eV off for Schottky and Frenkel pairs, nearly all in halides, and a like calculation of neutral oxygen vacancies was 0.8 eV off. All those tests but the oxygen vacancies' had VASP's energies for the supercells, and not our DFT code's. The cells weren't relaxed again in our DFT code, which would usually change the energies only slightly. A capture's relaxation and emission peak are more sensitive to that."}, "notes": ["No charge more positive than +4 was calculated, though it may reach one, so a level may be missing, and the formation energy too high. Only the nearest neighbours are listed, so longer bonds may be left out. In such a compound of Nb, HSE06's gap may be too wide as well as too narrow, and the levels' depths err with it. The edges' error also passes into the formation energies of charged states, and of those with a shallow or localised carrier.", "The remaining notes are on the crystal's structure and ground state.", "A measured crystal that otherwise matches it is reported with a distortion to a lower symmetry, which the calculated one lacks.", "In a wide-gap oxide of Ti, V, Nb, Ta, Mo or W, the gap in r²SCAN is typically 0 to 15% below the measured edge of absorption, by our tests."], "values": {"host_band_gap_eV": 4.08, "stable_charges": [4, 2, -2], "further_charges_may_be_stable": true, "transition_levels": [{"charges": "+4/+2", "above_valence_band_eV": null, "below_conduction_band_eV": null}, {"charges": "+2/-2", "above_valence_band_eV": 2.96, "below_conduction_band_eV": 1.11}], "formation_energy_with_fermi_level_at_valence_band_top_eV": {"+4": null, "+3": -4.56, "+2": -2.08, "+1": null, "0": 4.36, "-1": 7.61, "-2": 9.78}, "formation_energy_with_fermi_level_in_mid_gap_eV": null, "growth_for_these_energies": {"favours_the_defect": "most", "chemical_potentials_from_elements_at_0_K_eV": {"C": 0.0, "O": -3.71}, "in_equilibrium_with": ["elemental C", "solid Nb₆C₅ from the Materials Project", "solid Ba₅Nb₄O₁₅ from the Materials Project"]}}, "structure": {"cell": {"a": 6.13, "b": 10.47, "c": 3.897}, "sites": [["Ba", "2a", 0, 0, 0], ["Nb", "4h", 0.0447, 0.3483, 0.5], ["O", "4g", 0.0925, 0.3483, 0], ["O", "4h", 0.1136, 0.8048, 0.5], ["O", "4h", 0.1955, 0.5397, 0.5]], "relaxed_in": "r²SCAN", "starting_structure": "a measured one from the Crystallography Open Database"}, "ground_state": {"method": "r²SCAN", "program": "our DFT code", "energy_above_hull_meV_per_atom": 0, "magnetic_order": "none"}, "notes_on_the_results": {"notes": ["Charges from +4 to −2 were calculated, in a supercell of 72 atoms whose images lie 9.9 Å apart. There, at one mean-value k-point, away from Γ, VASP relaxed 22 defect structures with PBEsol, and then, with r²SCAN, the best at each charge that the defect held. A relaxation stops, often at its first step in the second functional, once it is predicted to gain under 4 meV more in the first or 8 meV in the second, and that gain is counted. One that runs out of steps may have up to 50 meV left. The size correction (after Kumagai and Oba) uses a static permittivity of 17 to over 200 by axis. Of three sites it is on the one that is lowest at a charge of −2, by 0.15 and 0.20 eV in PBEsol. Its other charges were started only there, and on another site its levels may differ.", "Aligned by the mean electrostatic potential, HSE06's valence-band top lies 0.71 eV below r²SCAN's, and its conduction-band bottom 0.34 eV above r²SCAN's, whose gap is 3.04 eV with the supercell's settings. Unless it is said below, a deep level stays put while those edges move, so its depth changes by that edge's shift.", "The formation energies and levels are from single points in our DFT code with r²SCAN, at the same k-point, on the structures that VASP relaxed: the perfect cell's and the defect's at charges of +4, +3, +2, +1, 0, −1 and −2. The elements' energies are our DFT code's too, as the chemical potentials are. The structures, the spins, the orbitals that decide which states count and the relaxation that follows a capture are VASP's. So are r²SCAN's own gap and band edges above, and the energy by which the perfect crystal traps a carrier, which therefore compares only roughly with the energies here.", "The level (+2/−2) takes more than one electron at once, but a charge between may be stable, so a negative U isn't shown.", "At a charge of −2, it has 2 Nb at 1.90 to 1.99 Å and 2 Ba at 2.78 Å, where O had 2 Nb at 1.88 to 2.21 Å and 2 Ba at 2.73 Å. At a charge of +2, it has 1 O at 1.27 Å and 1 Nb at 2.27 Å, where O had 2 Nb at 1.88 to 2.21 Å and 2 Ba at 2.73 Å, and lies 1.2 Å off the site, and one O atom has moved 0.8 Å towards the defect's site. At a charge of +4, it has 2 O at 1.28 to 1.33 Å, where O had 2 Nb at 1.88 to 2.21 Å and 2 Ba at 2.73 Å, and lies 1.3 Å off the site, and one O atom has moved 1.0 Å towards the defect's site.", "At a charge of 0 it or the atoms near it can rearrange, but the best such structure that was found misses being stable by 0.51 eV where it comes nearest: it has 1 O at 1.52 Å and 2 Nb at 1.97 to 2.02 Å, where O had 2 Nb at 1.88 to 2.21 Å and 2 Ba at 2.73 Å, and lies 0.7 Å off the site.", "O₂ is taken as no richer than at 1000 K and 1 bar, and all else is at 0 K. With the Fermi level near enough to the valence-band top its energy is below zero, so it would form until it had pushed the Fermi level back.", "At one or more charges, the potentials at the distant atoms, on which the correction for the supercell's size is aligned, disagree among themselves. So that correction is unusually uncertain there, and the values that it's likeliest to spoil aren't given.", "With two or more holes, this defect may have a lower structure than the search found, since the atoms around it can then bond or move in more ways than were tried. So the values that this is likeliest to change aren't given, and the others are for the structures that were found.", "The remaining notes are on the crystal's structure and ground state.", "The crystal's relaxation began in space group P2_1/c with 18 atoms in the primitive cell, and ended within 0.03 Å of the higher symmetry of space group Pbam."]}, "run_times": {"this_property": ["Our DFT code, r²SCAN single point, 9 runs: from 12 s (18 atoms, 36 k-points) to 2.0 min (72 atoms, 1 k-point, spin-polarised, charged cell) on 4 vCPUs, summing to 10 min.", "Our DFT code, r²SCAN single point (18 atoms, 150 k-points): 9 s on 16 vCPUs (AMD EPYC).", "Our DFT code, HSE06 single point with band energies (18 atoms, 30 k-points, bands at 3 k-points): 81 s on 16 vCPUs (Intel Xeon).", "Our DFT code, r²SCAN single point with band energies (18 atoms, 84 k-points, bands at 4 k-points): 15 s on 4 vCPUs (AMD EPYC).", "Our DFT code, r²SCAN DFPT Γ-point phonons, permittivity and Born charges with their ground state (18 atoms, 36 k-points, 36-point k-mesh for the density and further k-points of its own for the field's response): 37 s on 16 vCPUs (AMD EPYC).", "Our DFT code, r²SCAN DFPT Γ-point phonons with their ground state (18 atoms, 150 k-points): 2.1 min on 16 vCPUs (Intel Xeon).", "pydefect, finite-size charge corrections, 26 runs: 2 to 3 s each on 4 vCPUs, summing to 75 s.", "Its runs, timed or not, include those on the perfect crystal, and any on an element, but not those behind its hull of competing phases."]}}